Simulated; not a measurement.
{"film": "amorphous In–Ga–Zn oxide (In:Ga:Zn = 1:2:1)", "defect": "one H in an oxygen vacancy", "method": "Plane-wave PAW DFT in VASP 6.6.1, with the potentials In_d, Ga_d_GW, Zn, O and H, at 450 eV, in a periodic amorphous cell of about 72 metal atoms, made self-consistent at the one k-point (¼, ¼, ¼). Each run begins with a rough one in PBEsol, which in a charged cell gives a BRMIX warning, as it starts from neutral atoms. Every run is a single point at a structure that r²SCAN relaxed in our DFT code, in a cell that a learned potential had quenched. A defect's structure is a minimum from a search about one site. It needn't be the lowest there, nor its charge the stable one. The cell has one defect for about 100 O, and a uniform background cancels any charge. Its O are matched to the perfect film's by the least movement, which also names any vacant site, and a distance from the defect is from the nearest of that site and its H. r²SCAN and LAK are meta-GGAs, and HSE06 is a screened hybrid. A shift is a core electron's binding energy, as XPS sees it, less its element's mean in the perfect cell. An initial-state shift has no hole, and is that of the depth of r²SCAN's 1s level, for the metals too. A shift with the hole comes from the cost in total energy of taking an electron from one atom's O 1s, In 3d, Ga 2p or Zn 2p shell and out of the cell, while the valence electrons relax, without spin, and the atoms and the other core electrons are held. That cost less the 1s level's depth is set against its mean over eight O, or two atoms of that metal, drawn at random from the perfect cell, and the difference is added to the initial-state shift. A defect's cell is aligned with the perfect one on the levels of the half of the atoms that lie furthest from the defect. The atoms described are any hydroxyl's O, the nearest metal to any H on metal and, where electrons are trapped, the nearby metal or pair of metals whose spheres gain most s electrons in r²SCAN. Beside an H, those must also match the metals that hold the electrons in our DFT code. If that leaves no O or no metal, the most changed one is added, which is that within 4 Å whose 1s level the defect moves most, up or down. In, Ga and Zn count as bonded to O within 2.65, 2.35 and 2.5 Å, and to H within 2.45, 2.2 and 2.25, and H to O within 1.3.", "film's_making": "The film is modelled by 8 cubic, periodic and stoichiometric cells of 171 atoms, with no surface and no hydrogen of their own. A learned potential cooled each from a melt, at 10 K/ps from 1,900 to 700 K, at no pressure. r²SCAN relaxed the cells to zero pressure, though a cube keeps a shear stress of about 1 GPa, and aged them: it put a vacancy (neutral, and +2) or a proton at each O, or a hydride beside each metal atom, relaxed, undid that and relaxed again, and kept any form that was over 0.04 eV lower with no O–O or metal–metal bond. A wider search can still find lower ones. A sputtered or ALD film isn't made so, and its structure may differ.", "known_errors": "An initial-state shift can have the wrong sign beside a defect: in our first 450 or so defects, r²SCAN's hole added 0.4 to 1.0 eV at a hydroxyl, and took 0.3 to 1.0 eV from a metal with trapped electrons, 0.2 ± 0.1 from a hydride's metal and 0.1 ± 0.2 from an O beside a vacancy. Beside a charged defect that was alone, with no free carriers, the shifts would be roughly 0.2 eV higher for each positive charge and lower for each negative one, which can be 100% of them, and that isn't added. The few drawn atoms leave the zero of the shifts with a hole unsure by about 0.04 eV, or 8% of a shift of 0.5 eV. In five defects' cells, a cutoff of 600 eV or four k-points moved r²SCAN's shifts by at most 0.01 eV, or 2% of their mean size. Between gases, such shifts were within about 5% of those of PySCF with all electrons, though each metal had only two or three gases. No larger cell was tried, and no second code has repeated a film.", "lab_check": "Against hydroxyls' measured O 1s shifts in eight crystalline hydroxides and oxyhydroxides, r²SCAN's were 14% (0.16 eV) off on average, mostly too small, which passes our bar of 25%. LAK's and HSE06's were 12% off. In amorphous InGaZnO₄, ZnGa₂O₄ and ZnAl₂O₄, seven separations of O 1s from a metal's line, less the same in that metal's own oxide, were 92% (0.23 eV) off in r²SCAN, which misses that bar, though the sources themselves scatter by 0.1 to 0.3 eV. The shifts of metal–metal bonds in GaSe and InSe had the right sign and were 33% too small, but are too few for a test. No shift at a vacancy or a hydride was checked.", "series": "XPS shifts: single H atoms in oxygen vacancies in amorphous In–Ga–Zn oxide (In:Ga:Zn = 1:2:1)", "cell": {"name": "cell 2, site 80", "atoms_with_no_defect": "In18 Ga36 Zn18 O99", "side_Å": 12.88, "film's_density_g/cm³": 5.66}, "charge": "−1", "hydrogen_is": "H on metal", "metals_about_the_vacant_site_in_the_perfect_film": "InGa2", "atoms_within_4_Å_of_the_defect_or_described_below,_by_their_numbers_in_this_cell,_xyz_in_Å": "the vacant site: -0.62 -0.44 1.54; H 170: 0.00 0.00 0.00; Ga 42: -0.61 1.34 0.61; In 1: 0.65 -1.42 1.87; Ga 39: -2.03 -1.44 1.81; Zn 66: 0.68 -0.93 -1.54; O 73: -2.12 0.92 -0.50; O 115: 1.75 0.77 -1.45; O 131: 2.11 -1.18 0.28; O 117: 1.20 1.91 1.29; O 137: -1.54 2.24 1.98; O 150: -1.15 -1.75 -1.96; Ga 40: -2.11 -0.24 -1.98; O 127: -3.24 -0.38 2.83; O 109: -2.85 -1.82 0.14; O 103: 0.85 0.27 4.13; Ga 34: 3.06 0.31 -0.24; O 89: -0.53 3.07 -0.32; O 108: 0.54 -3.38 0.94; O 118: -2.02 -3.21 2.50; O 87: -1.06 0.81 -3.12; O 154: 2.53 -1.45 2.92; O 130: 1.51 -2.57 -2.08; In 8: -1.32 2.62 -2.17; In 13: -3.33 1.75 3.00; Ga 31: 0.96 3.66 0.67; Ga 29: -0.97 -4.33 1.39; In 5: 2.01 1.95 3.17; O 166: -1.41 -2.04 5.03; In 12: 2.33 -3.25 -0.19", "about_this_form": ["A wider search in r²SCAN has since found a lower form at this site and charge.", "Its H is bonded as at charge +1, and metals nearby trap the two further electrons. Except in Ga-rich films with no In, such forms nearly always lie over their site's form at +1 in HSE06, even with the Fermi level at the conduction edge."], "atoms": [{"line": "O 1s of atom 73", "is": "the most changed O within 4 Å", "neighbours_(and_how_many_O_each_metal_has)": "Ga at 1.88 Å (4 O), Ga at 1.93 Å (4 O), In at 2.11 Å (6 O), In at 2.51 Å (6 O)", "from_the_defect_Å": 2.37, "in_the_perfect_film": "Ga at 1.88 Å (5 O), Ga at 1.91 Å (5 O), In at 2.24 Å (6 O), In at 2.41 Å (6 O)", "moved_from_there_Å": 0.19, "initial-state_shift_in_r²SCAN_eV": -0.45, "of_which_the_change_from_the_perfect_film_eV": -0.33, "shift_with_the_hole_eV": {"r²SCAN": -0.47, "LAK": -0.47, "HSE06": -0.48}}, {"line": "Ga 2p of atom 42", "is": "the nearest metal to an H on metal", "neighbours": "O at 1.88, 1.93, 1.96 and 2.02 Å; H at 1.60 Å; nearest metal Ga at 2.80 Å", "from_the_defect_Å": 1.6, "in_the_perfect_film": "O at 1.85, 1.89, 1.91, 1.93 and 2.09 Å; nearest metal Ga at 2.85 Å", "moved_from_there_Å": 0.29, "initial-state_shift_in_r²SCAN_eV": -0.1, "of_which_the_change_from_the_perfect_film_eV": -0.04, "shift_with_the_hole_eV": {"r²SCAN": -0.43, "LAK": -0.44, "HSE06": -0.45}}, {"line": "In 3d of atom 1", "is": "a metal with a share of the trapped electrons", "neighbours": "O at 2.15, 2.17 and 2.18 Å; H at 2.43 Å; nearest metal Ga at 2.68 Å", "from_the_defect_Å": 1.63, "in_the_perfect_film": "O at 2.06, 2.08, 2.09, 2.11 and 2.53 Å; nearest metal In at 3.05 Å", "moved_from_there_Å": 0.44, "s_electrons_gained_in_r²SCAN": 0.15, "initial-state_shift_in_r²SCAN_eV": 0.08, "of_which_the_change_from_the_perfect_film_eV": 0.03, "shift_with_the_hole_eV": {"r²SCAN": -0.45, "LAK": -0.43, "HSE06": -0.5}}, {"line": "Ga 2p of atom 39", "is": "a metal with a share of the trapped electrons", "neighbours": "O at 1.90, 1.90 and 1.91 Å; nearest metal In at 2.68 Å", "from_the_defect_Å": 1.75, "in_the_perfect_film": "O at 1.85, 1.85, 1.86 and 1.88 Å; nearest metal Ga at 3.04 Å", "moved_from_there_Å": 0.29, "s_electrons_gained_in_r²SCAN": 0.08, "initial-state_shift_in_r²SCAN_eV": 0.08, "of_which_the_change_from_the_perfect_film_eV": -0.03, "shift_with_the_hole_eV": {"r²SCAN": -0.5, "LAK": -0.54, "HSE06": -0.51}}], "other_atoms_within_4_Å": {"columns": "the atom (and its neighbours), its distance from the defect in Å, its initial-state shift in r²SCAN, and the change in that from the perfect film, in eV", "rows": ["Zn 66 (4 O and 1 H, was 5 O) 1.92 0.25 0.12", "O 115 (Ga2Zn) 2.40 -0.36 -0.14", "O 131 (In2GaZn, was In2Ga) 2.44 -0.38 0.27", "O 117 (InGa2) 2.60 -0.09 -0.29", "O 137 (InGa2) 2.87 -0.41 0.02", "O 150 (InGaZn) 2.87 -0.39 0.25", "Ga 40 (4 O, was 5 O) 2.90 -0.39 -0.09", "O 127 (InGaZn, was In2GaZn) 2.92 0.15 -0.26", "O 109 (InGa2, was InGa3) 2.98 -0.31 -0.26", "O 103 (In2Ga) 3.06 -0.19 -0.06", "Ga 34 (4 O) 3.08 -0.03 0.12", "O 89 (InGa3) 3.13 0.05 0.11", "O 108 (In2Ga) 3.22 -0.53 -0.20", "O 118 (InGa2) 3.25 -0.32 -0.33", "O 87 (InGaZn, was InGaZn2) 3.40 -0.47 -0.22", "O 154 (In2Ga) 3.58 -0.47 -0.18", "O 130 (InGaZn) 3.64 -0.66 -0.15", "In 8 (6 O) 3.65 -0.03 -0.10", "In 13 (5 O) 3.78 -0.08 -0.20", "Ga 31 (4 O) 3.84 0.13 -0.09", "Ga 29 (4 O) 3.91 -0.25 -0.12", "In 5 (5 O) 3.91 -0.08 -0.11", "O 166 (InGaZn) 3.91 -0.20 -0.13", "In 12 (6 O) 4.00 -0.67 0.07"]}, "initial-state_shifts_in_r²SCAN_of_the_cell's_98_O": {"mean_change_from_the_perfect_film_of_the_16_within_4_Å_eV": -0.12, "greatest_eV": {"here": 0.79, "at_the_same_sites_in_the_perfect_film": 0.82}, "number_over_+0.8_eV": {"here": 0, "at_the_same_sites_in_the_perfect_film": 1}}, "rough_addition_to_the_shifts_beside_the_defect_if_it_were_alone,_with_no_background_or_free_carriers,_as_a_point_charge_in_the_film's_calculated_static_permittivity_eV": -0.21, "mean_seconds_for_one_hole_on_16_vCPUs,_with_the_last_two_starting_from_r²SCAN's_orbitals": {"the start in PBEsol": 288, "r²SCAN": 544, "LAK": 608, "HSE06": 3202}, "run_times": ["r²SCAN ground state, with core levels and field gradients, in VASP, 2 runs (171 atoms): 555 to 745 s each on 16 vCPUs (AMD EPYC).", "single points with a core hole in r²SCAN, then LAK, then HSE06, in VASP, 4 runs (171 atoms): 3,616 to 5,704 s each on 16 vCPUs (AMD EPYC, Intel Xeon).", "LAK ground state, with core levels and field gradients, in VASP (171 atoms): 632 s on 16 vCPUs (Intel Xeon).", "HSE06 ground state, with core levels and field gradients, in VASP (171 atoms): 4,489 s on 16 vCPUs (AMD EPYC)."]}